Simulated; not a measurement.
{"formula": "Ca2MgO3", "space_group": "P-3m1", "property": "point defect", "of": {"defect": "Li on Mg's site"}, "method": {"name": "r²SCAN supercell at one k-point, searched from several starting structures in PBEsol, relaxed in VASP, given its energies by single points in our DFT code, corrected for its size, and set against HSE06's band edges", "program": "VASP 6.6.1 for the supercells' structures, with our DFT code for their energies, our DFT code for the band edges and the permittivity, and pydefect 0.10.1 for the correction", "known_error": "Twenty-four acceptors' levels were 0.26 eV from measured ones on average, and mostly too deep, and localised holes were up to 0.8 eV too deep; formation energies were 0.5 eV off for Schottky and Frenkel pairs, nearly all in halides, and a like calculation of neutral oxygen vacancies was 0.8 eV off. All those tests but the oxygen vacancies' had VASP's energies for the supercells, and not our DFT code's. The cells weren't relaxed again in our DFT code, which would usually change the energies only slightly. A capture's relaxation and emission peak are more sensitive to that."}, "notes": ["Charges from +3 to −1 were calculated, in a supercell of 54 atoms whose images lie 9.8 Å apart. There, at one mean-value k-point, away from Γ, VASP relaxed 16 defect structures with PBEsol, and then, with r²SCAN, the best at each charge that the defect held. A relaxation stops, often at its first step in the second functional, once it is predicted to gain under 4 meV more in the first or 8 meV in the second, and that gain is counted. One that runs out of steps may have up to 50 meV left. The size correction (after Kumagai and Oba) uses a static permittivity of 13.2 to 13.9 by axis.", "The remaining notes are on the crystal's structure and ground state.", "The gap in r²SCAN is typically 20 to 30% too narrow, by our tests."], "caution": "Some of these results are doubtful; see the notes after them.", "structure": {"cell": {"a": 3.257, "c": 7.999}, "sites": [["Ca", "2d", "1/3", "2/3", 0.323], ["Mg", "1a", 0, 0, 0], ["O", "1b", 0, 0, 0.5], ["O", "2d", "1/3", "2/3", 0.8536]], "relaxed_in": "r²SCAN", "starting_structure": "a calculated one from the Open Quantum Materials Database"}, "values": {"host_band_gap_eV": 5.73, "stable_charges": [0, -1], "further_charges_may_be_stable": true, "transition_levels": [{"charges": "0/-1", "above_valence_band_eV": 1.05, "below_conduction_band_eV": 4.68, "kind": "hole localised at the defect"}], "formation_energy_with_fermi_level_at_valence_band_top_eV": {"+1": null, "0": 1.13, "-1": 2.17}, "formation_energy_with_fermi_level_in_mid_gap_eV": -0.69, "growth_for_these_energies": {"favours_the_defect": "most", "chemical_potentials_from_elements_at_0_K_eV": {"Li": -2.42, "Mg": -4.85}, "in_equilibrium_with": ["the phases into which the crystal would decompose, in its place", "O₂ gas at 1000 K and 1 bar", "solid MgO from the Materials Project", "solid Li₂O from the Materials Project"]}, "unpaired_electrons": {"0": 1, "-1": 0}, "capture_of_a_carrier": {"charge_before": 0, "captures": "electron", "zero_phonon_line_eV": 4.68, "relaxation_energy_eV": 1.03, "mean_phonon_energy_meV": 57, "huang_rhys_factor": 18.1, "classical_barrier_to_nonradiative_capture_eV": 3.24, "emission_peak_if_radiative_eV": 3.65, "emission_width_at_300_K_eV": 0.64}}, "ground_state": {"method": "r²SCAN", "program": "our DFT code", "energy_above_hull_meV_per_atom": 80, "magnetic_order": "none"}, "notes_on_the_results": {"notes": ["Aligned by the mean electrostatic potential, HSE06's valence-band top lies 0.76 eV below r²SCAN's, and its conduction-band bottom 0.38 eV above r²SCAN's, whose gap is 4.59 eV with the supercell's settings. Unless it is said below, a deep level stays put while those edges move, so its depth changes by that edge's shift.", "The formation energies and levels are from single points in our DFT code with r²SCAN, at the same k-point, on the structures that VASP relaxed: the perfect cell's and the defect's at charges of +3, +2, +1 and −1, and also as the trapped hole distorts it. The elements' energies are our DFT code's too, as the chemical potentials are. The structures, the spins, the orbitals that decide which states count and the relaxation that follows a capture are VASP's. So are r²SCAN's own gap and band edges above, and the energy by which the perfect crystal traps a carrier, which therefore compares only roughly with the energies here.", "At the level (0/−1) the hole is localised on a single O (one with 3 Ca, 1 Li and 2 Mg neighbours). Its energy is taken from the orbital that it empties, in the distorted cell with that orbital filled, since r²SCAN would spread it out, and moves with the valence-band top from r²SCAN to HSE06. It isn't known whether the defect can turn positive, since no starting structure put a second hole into the first one's distortion.", "At a charge of −1, it has 6 O at 2.27 to 2.33 Å, where Mg had 6 O at 2.22 Å. At a charge of 0 the defect has the localised hole. 73% of its orbital is on one O. The O's 2 bonds to Mg, of 2.18 Å, lengthen by 0.04 Å, its 3 bonds to Ca, of 2.28 to 2.34 Å, lengthen by between 0.06 and 0.14 Å, and its bond to Li, of 2.29 Å, lengthens by 0.33 Å.", "At a charge of +1 it or the atoms near it can rearrange, but the best such structure that was found didn't come out stable: it has 4 O at 1.96 to 2.33 Å, where Mg had 6 O at 2.22 Å (of which 2 O are now 2.50 Å away), and lies 0.4 Å off the site, and one O atom has moved 1.4 Å off its site, and two O have formed a bond of 1.51 Å.", "These energies put the crystal 80 meV per atom above its competing phases of other formulas, so it is taken as level with them, which narrows the chemical potentials' range or fixes them.", "At a charge of 0 the defect can capture an electron from the conduction-band bottom, which frees 4.68 eV. The atoms then move, by 1.5 amu^½ Å in mass-weighted distance, and give 1.03 eV to phonons, so the emission peaks at 3.65 eV. Of that relaxation, 0.47 eV is the correction for the cell's size, mostly for the ions' polarisation beyond it. The motion and its forces are only those within the cell. By the forces that set off that motion, the phonons' mean energy is 57 meV, and so the Huang–Rhys factor is 18. That makes the band 0.57 eV wide at half its height in the cold, and 0.64 eV at 300 K. The two states' parabolas cross 3.2 eV up, which is the classical barrier to capture without light. Any error in HSE06's gap passes into these energies. Stiff modes rule the phonons' mean energy, so the Huang–Rhys factor is a lower bound. In our tests in GaN, this method's emission peaks were 0.15 to 0.9 eV too low.", "A state at a charge of +2 isn't counted, since this method can't put a further, loosely held hole on the same footing as the trapped first one.", "By this method a hole also traps itself in the perfect crystal, by 0.40 eV, so no more than the rest of its depth binds it to the defect.", "O₂ is taken as no richer than at 1000 K and 1 bar, and all else is at 0 K. With the Fermi level less than 3.56 eV below the conduction-band bottom its energy is below zero, so it would form until it had pushed the Fermi level back. No growth is in equilibrium with so unstable a crystal. Its own atoms' chemical potentials are on average 0.08 eV higher than those that are used, and one element's may be many times that, which would shift the formation energies, but not the levels.", "Only the nearest neighbours are listed, so longer bonds may be left out. HSE06 often makes so wide a gap too narrow, by a few tenths of an eV or, in the widest, by over 2 eV, so levels may lie further from one edge or both than is given, and one just inside the true gap may be missed. The edges' error also passes into the formation energies of charged states, and of those with a shallow or localised carrier.", "With two or more holes, this defect may have a lower structure than the search found, since two O atoms can then bond, and not every pair was tried. So the values that this is likeliest to change aren't given, and the others are for the structures that were found."]}, "run_times": {"this_property": ["Our DFT code, r²SCAN single point, 7 runs: from 2 s (6 atoms, 144 k-points) to 55 s (54 atoms, 1 k-point, spin-polarised, charged cell) on 4 vCPUs (Intel Xeon), summing to 3.7 min.", "Our DFT code, HSE06 single point with band energies (6 atoms, 72 k-points, bands at 1 k-point): 7 s on 16 vCPUs (AMD EPYC).", "Our DFT code, r²SCAN single point with band energies, 2 runs (6 atoms, 243 k-points): 4 s (bands at 4 k-points) and 13 s (bands at 19 k-points) on 4 vCPUs (Intel Xeon).", "Our DFT code, r²SCAN DFPT Γ-point phonons, permittivity and Born charges with their ground state (6 atoms, 144 k-points, further k-points of its own for the field's response): 19 s on 4 vCPUs (AMD EPYC).", "pydefect, finite-size charge corrections, 24 runs: 2 to 4 s each on 4 vCPUs, summing to 62 s.", "Its runs, timed or not, include those on the perfect crystal, and any on an element, but not those behind its hull of competing phases."]}}